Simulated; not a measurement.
{"formula": "Ca3PN", "space_group": "Pm-3m", "property": "orbital make-up of the electronic states", "method": {"name": "r²SCAN, with Löwdin's projections of the states", "program": "our DFT code", "known_error": "In our tests on 61 crystals, our DFT code and VASP agreed within 0.05 eV on a centre and 1 point on a share nine times in ten, but another choice of orbitals often changes a share by 10 to 60% of itself, and typically moves a centre by 0.1 eV, or by 0.3 for an early metal's d and 0.7 for a metal's p."}, "notes": ["Our DFT code projects the states on free atoms' orbitals, made orthogonal by Löwdin's method, and our own script averages over energy, so counts and shares are approximate.", "A shell's centre is the mean energy of the middle 80% of its filled states, over all its element's atoms, and its marks are the means around their 10% and 90% points. Its count includes its share of the bonds, so a formally empty shell has one too.", "What a shell has below the lowest energy that is counted, as in the 2s bands of N, O and F, is left out, so its count can be short.", "Energies are from the valence-band top, and states are counted down to −12 eV. A shell may have gaps between its marks, so its centre is a mean and needn't be a level. Weight in a distant band can pull a mark far out, and the centre too.", "The shares of the highest filled and the lowest empty state are means over any states that are degenerate with them. Those within 0.3 eV can differ, since a flatter band nearby can outweigh that state.", "The rest of the states lies in shells that aren't named, such as most elements' outer s, or in no orbital, as between the atoms. Most metals' empty p shells aren't projected on, so their neighbours' counts and shares take in part of that weight.", "The empty d shell of Ca is projected on for the shares, and not for the counts.", "The d shell of Ca is wide enough to take in part of the neighbours' states, so its weight in the filled states can be too high.", "The remaining notes are on the crystal's structure and ground state.", "A real form can lie above another if it is made at high pressure or temperature. DFT can also misrank two forms, as r²SCAN puts rutile above anatase, and hcp Co above bcc.", "The gap in r²SCAN is typically 20 to 30% too narrow, by our tests."], "caution": "The crystal's structure or ground state is in some doubt; see the notes after the results.", "structure": {"cell": {"a": 4.699}, "sites": [["Ca", "3c", 0, 0.5, 0.5], ["P", "1a", 0, 0, 0], ["N", "1b", 0.5, 0.5, 0.5]], "relaxed_in": "r²SCAN", "starting_structure": "a calculated one from the Materials Project"}, "values": {"filled_shells": {"P 3p": {"electrons_per_atom": 4.9, "centre_eV": -1.72, "lower_mark_eV": -2.8, "upper_mark_eV": -1.1}, "N 2p": {"electrons_per_atom": 5.0, "centre_eV": -1.58, "lower_mark_eV": -2.7, "upper_mark_eV": -0.8}}, "shares_within_0.3_eV_of_the_valence_band_top_percent": {"N 2p": 57, "P 3p": 32, "Ca 3d": 8, "the rest": 3}, "shares_within_0.3_eV_of_the_conduction_band_bottom_percent": {"Ca 3d": 84, "P 3p": 2, "the rest": 14}, "shares_of_the_highest_filled_state_percent": {"N 2p": 58, "P 3p": 39, "the rest": 3}, "shares_of_the_lowest_empty_state_percent": {"Ca 3d": 86, "the rest": 14}}, "ground_state": {"method": "r²SCAN", "program": "our DFT code", "energy_above_hull_meV_per_atom": 28, "magnetic_order": "none"}, "notes_on_the_results": {"notes": ["The remaining notes are on the crystal's structure and ground state.", "The crystal lies 28 meV per atom above another structure of this formula, one built by analogy with a form of Ca₃AsN, in space group Pnma."]}, "run_times": {"this_property": ["Our DFT code, r²SCAN single point with density of states, 2 runs (5 atoms, 6×6×6 k-mesh, 12×12×12 k-mesh for the density of states): 7 to 8 s each on 4 vCPUs (AMD EPYC).", "Of these, the runs added for the analysis of the shells (methods run: r²SCAN) used 28 vCPU-seconds.", "Of these, the runs added for the analysis of the band edges (methods run: r²SCAN) used 32 vCPU-seconds.", "A calculation may also rest on runs that weren't added for it."]}}